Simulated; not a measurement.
{"formula": "Ca3NiPd8", "space_group": "R-3m", "property": "Bader charges", "method": {"name": "r²SCAN, with Bader's analysis of the density", "program": "our DFT code", "known_error": "In our tests on over 100 crystals, our DFT code's and VASP's mean charges of an element differed by 0.01 e in the median, and by about 0.3 e at most, in perchlorates, where our DFT code's match a calculation with all the electrons."}, "notes": ["Sites are numbered by element in the order of the structure's list, and are given only where an element's atoms differ by 0.05 e or more.", "A Bader charge is not an oxidation state: in a salt it's usually smaller, and in an alloy it also counts how the atoms share the space.", "Our own script averages the atoms' charges, and gives any maximum of the density on a bond between two like atoms of a non-metal or metalloid to those atoms.", "Electrons between the atoms, as in an electride, count as an atom's unless the density has a maximum there.", "The remaining notes are on the crystal's structure and ground state.", "r²SCAN can give a metal moments that are too large, or that the real one lacks, and can choose the wrong order."], "structure": {"cell": {"a": 5.359, "c": 25.844}, "sites": [["Ca", "3a", 0, 0, 0], ["Ca", "6c", 0, 0, 0.1405], ["Ni", "3b", 0, 0, 0.5], ["Pd", "6c", 0, 0, 0.3327], ["Pd", "18h", 0.1665, 0.8335, 0.2457]], "relaxed_in": "r²SCAN", "starting_structure": "a calculated one from the Open Quantum Materials Database"}, "values": {"mean_charges_e": {"Ca": 1.4, "Ni": -0.08, "Pd": -0.51}, "charges_of_unlike_sites_e": {"Ca1": 1.46, "Ca2": 1.37, "Pd1": -0.38, "Pd2": -0.56}, "mean_basin_volumes_Å3": {"Ca": 13.3, "Ni": 14.8, "Pd": 19.9}}, "ground_state": {"method": "r²SCAN", "program": "our DFT code", "energy_above_hull_meV_per_atom": 28, "magnetic_order": "antiferromagnetic"}, "run_times": {"this_property": ["Our DFT code, r²SCAN single point with Bader charges (24 atoms, 256 k-points, spin-polarised): 1.7 min on 16 vCPUs (AMD EPYC)."]}}